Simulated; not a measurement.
{"formula": "RhSF", "space_group": "P2_1/c", "property": "electric field gradients and quadrupole couplings", "method": {"name": "r²SCAN", "program": "dft", "known_error": "In our tests on 74 crystals, 83 quadrupole couplings of various elements lay typically 10% from the measured ones, and within 25% four times in five, though small ones can be far off."}, "notes": ["The gradients are for atoms at rest. Vzz is the tensor's principal value of largest size. A coupling is the size of eQVzz/h, for the isotope's tabulated quadrupole moment Q (Stone, IAEA, INDC(NDS)-0833, 2021)."], "caution": "Some of these results are doubtful; see the notes after them.", "structure": {"cell": {"a": 6.02, "b": 5.179, "c": 5.937, "beta": 110.51}, "sites": [["Rh", "4e", 0.243, 0.0075, 0.2587], ["S", "4e", 0.1416, 0.1117, 0.8667], ["F", "4e", 0.3975, 0.6655, 0.1144]], "relaxed_in": "r²SCAN", "starting_structure": "a calculated one from the Alexandria database"}, "values": {"sites": {"Rh": {"Vzz_1e21_V_per_m2": -2.88, "asymmetry": 0.92}, "S": {"Vzz_1e21_V_per_m2": -12.1, "asymmetry": 0.25, "Vzz_axis": "at 75° to its shortest bond (to Rh)", "isotope": "33S", "quadrupole_coupling_size_MHz": 20.4, "highest_NQR_line_MHz": 10.3}, "F": {"Vzz_1e21_V_per_m2": -11.8, "asymmetry": 0.1}}}, "ground_state": {"method": "r²SCAN", "program": "dft", "energy_above_hull_meV_per_atom": 90, "magnetic_order": "none"}, "notes_on_the_results": {"notes": ["By Löwdin's projections, S's p orbital along the axis of Vzz holds 1.58 electrons, and the two across it 1.29 each on average. These counts move charge from anions to cations, so they compare only between sites with like neighbours, and to about 0.03 electron. In our tests such counts followed large changes of a gradient, but not always those of about 10%.", "Where the asymmetry is near 1, Vzz's sign and axis say little.", "The remaining notes are on the crystal's structure and ground state.", "The crystal lies 90 meV per atom above another structure of this formula, one built by analogy with a form of RhSeF, in space group P3m1.", "In our tests on compounds of Rh, Ir, Pd, Pt or Au with oxygen or a halogen, so narrow a gap in r²SCAN was typically 45 to 65% narrower than HSE06's, which may itself be too wide."]}, "run_times": {"this_property": ["r²SCAN single point with electric field gradients (12 atoms, 240 k-points): 18 s on 4 vCPUs (AMD EPYC).", "r²SCAN single point (12 atoms, 240 k-points): 23 s on 4 vCPUs (AMD EPYC).", "Together these used 2.7 vCPU-minutes."]}}